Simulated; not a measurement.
{"formula": "Ti3Au2Ga3", "space_group": "Immm", "property": "Mössbauer parameters", "of": {"nucleus": "197Au"}, "method": {"name": "r²SCAN", "program": "dft", "known_error": "Those of linear gold(I) were 11 to 38% too small, and those of square-planar gold(III) up to 1.9 mm/s off, most of all where the measured one is near zero."}, "notes": ["Spin–orbit coupling is left out, which can move the gradients at and beside Au. In our tests it moved some heavy elements' by next to nothing, and Bi's in Bi₂Se₃ by over half.", "The line was fitted to shifts from −1.47 to +2.45 mm/s, so one outside that range may be further off."], "values": {"sites": {"Au": {"isomer_shift_mm_per_s": null, "quadrupole_splitting_mm_per_s": 0.97, "Vzz_1e21_V_per_m2": 8.73, "asymmetry": 0.56, "Vzz_axis": "along b"}}}, "structure": {"cell": {"a": 3.739, "b": 4.166, "c": 16.623}, "sites": [["Ti", "2a", 0, 0, 0], ["Ti", "4j", 0.5, 0, 0.1273], ["Au", "4i", 0, 0, 0.2666], ["Ga", "2c", 0.5, 0.5, 0], ["Ga", "4j", 0.5, 0, 0.385]], "relaxed_in": "r²SCAN", "starting_structure": "a calculated one from the Alexandria database"}, "ground_state": {"method": "r²SCAN", "program": "dft", "energy_above_hull_meV_per_atom": 79, "magnetic_order": "none"}, "notes_on_the_results": {"notes": ["The parameters are for atoms at rest. Velocities are for the γ ray of 77.3 keV. The splitting has the sign of eQVzz, for the ground level's tabulated quadrupole moment Q of +547 mb (Stone, IAEA, INDC(NDS)-0833, 2021).", "At Au the isomer shift comes out as +4.03 mm/s.", "By Löwdin's projections in the DFT code, Au's d orbitals hold 9.60 electrons, and dxy + dx²−y² − (dxz + dyz)/2 − dz² is 0.00, with z along the axis of Vzz. These counts move charge from anions to cations, so they compare only between sites with like neighbours, and to about 0.03 electron. A positive imbalance makes Vzz more positive, but uneven p orbitals, which aren't counted, often outweigh it.", "The isomer shift is against a source in Pt, from the density at the nucleus by a straight line that is fitted to the measured shifts of 12 sites. It misses those by nearly a fifth of their range, so the shift isn't given as a value."]}, "run_times": {"this_property": ["r²SCAN single point with electric field gradients (8 atoms, 3,072 k-points): 2.6 min on 4 vCPUs (Intel Xeon).", "r²SCAN single point with electric field gradients on a coarser k-mesh as a check (8 atoms, 1,600 k-points): 36 s on 4 vCPUs (Intel Xeon).", "r²SCAN single point (8 atoms, 675 k-points): 39 s on 4 vCPUs (AMD EPYC).", "Together these used 15 vCPU-minutes."]}}